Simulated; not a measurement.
{"formula": "Cu2Ag7", "space_group": "I4/mmm", "property": "orbital make-up of the electronic states", "method": {"name": "r²SCAN, with Löwdin's projections of the states", "program": "our DFT code", "known_error": "In our tests on 61 crystals, our DFT code and VASP agreed within 0.05 eV on a centre and 1 point on a share nine times in ten, but another choice of orbitals often changes a share by 10 to 60% of itself, and typically moves a centre by 0.1 eV, or by 0.3 for an early metal's d and 0.7 for a metal's p."}, "notes": ["Our DFT code projects the states on free atoms' orbitals, made orthogonal by Löwdin's method, and our own script averages over energy, so counts and shares are approximate.", "A shell's centre is the mean energy of the middle 80% of its filled states, over all its element's atoms, and its marks are the means around their 10% and 90% points. Its count includes its share of the bonds, so a formally empty shell has one too.", "Energies are from the Fermi level, and states are counted down to −12 eV. A shell may have gaps between its marks, so its centre is a mean and needn't be a level. Weight in a distant band can pull a mark far out, and the centre too.", "Densities of states are of both spins, and are converged to about 5%, except beside narrow peaks and in dips. Those at the Fermi level are averaged over about 0.1 eV, so beside a steep edge they take in its tail.", "The remaining notes are on the crystal's structure and ground state.", "Another structure of this formula, one from OQMD in space group I4/mmm too but with its atoms arranged differently, lies 21 meV per atom below the crystal."], "caution": "Some of these results are doubtful; see the notes after them.", "structure": {"cell": {"a": 2.888, "c": 34.489}, "sites": [["Cu", "4e", 0, 0, 0.1101], ["Ag", "2a", 0, 0, 0], ["Ag", "4e", 0, 0, 0.2202], ["Ag", "4e", 0, 0, 0.3397], ["Ag", "4e", 0, 0, 0.4401]], "relaxed_in": "r²SCAN", "starting_structure": "a calculated one from the Open Quantum Materials Database"}, "values": {"filled_shells": {"Cu 3d": {"electrons_per_atom": 9.8, "centre_eV": -2.52, "lower_mark_eV": -4.1, "upper_mark_eV": -2.0}, "Ag 4d": {"electrons_per_atom": 9.9, "centre_eV": -4.89, "lower_mark_eV": -6.2, "upper_mark_eV": -3.4}}, "states_at_the_fermi_level_per_eV_per_atom": 0.26, "mean_states_per_eV_per_atom_in_ranges_from_the_fermi_level": {"−1.5 to 0 eV": 0.26, "−0.3 to 0 eV": 0.26, "0 to 0.3 eV": 0.26, "0 to 1.5 eV": 0.26}, "shares_at_the_fermi_level_percent": {"Ag 4d": 12, "Cu 3d": 7, "the rest": 82}, "states_at_the_fermi_level_per_eV_per_atom_of_its_element": {"Cu 3d": 0.079, "Ag 4d": 0.04}}, "ground_state": {"method": "r²SCAN", "program": "our DFT code", "energy_above_hull_meV_per_atom": 57, "magnetic_order": "none"}, "notes_on_the_results": {"notes": ["Within 1.5 eV of the Fermi level the density of states, per eV and atom and averaged over about 0.1 eV, is highest (0.28) at −1.20 eV. Within 1.5 eV of the Fermi level it is lowest (0.24) at −0.70 eV.", "The rest of the states lies in shells that aren't named, such as most elements' outer s, or in no orbital, as between the atoms. At the Fermi level it is so large that the named shells are a poor description. Most metals' empty p shells aren't projected on, so their neighbours' counts and shares take in part of that weight."]}, "run_times": {"this_property": ["Our DFT code, r²SCAN single point with density of states (9 atoms, 12×12×12 k-mesh, 23×23×23 k-mesh for the density of states): 55 s on 16 vCPUs (AMD EPYC)."]}}